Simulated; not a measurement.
{"formula": "MnRh", "space_group": "Pm-3m", "property": "magnetic moments under pressure", "method": {"name": "r²SCAN, from cells of slightly less and more volume with the shape and atoms relaxed, at 0 K", "program": "dft", "known_error": "In our tests of r²SCAN on three strongly magnetic metals, the net moment's fall with pressure was within 12% of the measured one in two of them, but three times too small in YFe₂, and in 29 crystals whose d ln m/d ln V was 1 or more, another meta-GGA found no magnetic order in half, and typically differed by a factor of two in the rest."}, "notes": ["r²SCAN can give V, Cr or Mn moments that are too large, or that the real metal lacks, and may then make it far too soft. In one test, on ten metals in which a third or more of the atoms were of those elements and had at least 1 μB, three bulk moduli were 24 to 43% below the measured ones, and the rest within 18%.", "The remaining notes are on the crystal's structure and ground state.", "r²SCAN can give a metal moments that are too large, or that the real one lacks, and can choose the wrong order.", "r²SCAN's large moments on Mn made several metals' volumes over 5% too large in our tests."], "caution": "The crystal's structure or ground state is in some doubt; see the notes after the results.", "structure": {"cell": {"a": 3.034}, "sites": [["Mn", "1a", 0, 0, 0], ["Rh", "1b", 0.5, 0.5, 0.5]], "relaxed_in": "r²SCAN", "starting_structure": "a measured one from the Crystallography Open Database"}, "values": {"log_moment_slope_with_log_volume": 0.5, "hydrostatic_bulk_modulus_GPa": 174}, "ground_state": {"method": "r²SCAN", "program": "dft", "energy_above_hull_meV_per_atom": 0, "magnetic_order": "antiferromagnetic", "kind_of_order_is_decided_in_this_method": false}, "notes_on_the_results": {"notes": ["With 2% less and more volume (steps of 0.02 in ln V), and the shape and atoms relaxed, in the same magnetic order, the pressure changes by +3.66 and −3.31 GPa, which is a bulk modulus of 174 GPa.", "The integral of the spin density's size, which is 2.17 μB per atom, changes by −1.00% when squeezed and by +0.99% when stretched, so d ln m/d ln V is 0.50.", "The remaining notes are on the crystal's structure and ground state.", "The crystal's relaxation began in space group P4/mmm with 2 atoms in the primitive cell, and ended within 0.03 Å of the higher symmetry of space group Pm-3m.", "The magnetic order is undecided, since the lowest states are too close to rank with confidence."]}, "run_times": {"this_property": ["r²SCAN relaxation in a fixed cell, 5 runs (8 atoms, 864 k-points, spin-polarised): from 11 s (1 step) to 21 s (3 steps) on 16 vCPUs (AMD EPYC), summing to 77 s."]}}